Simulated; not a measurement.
{"title": "On bare CoO(100), Hhfac hands one hfac to one Co atom, while the rest of it bonds to an O atom", "sort": "barrier of a ligand's transfer to an oxide", "process": "A model of a step in thermal atomic layer etching. Materials and reagents are varied systematically, so this pair needn't be a known or workable etch.", "equation": "O* + Hhfac → O–H* + hfac*", "notation": "A star marks what is bound to the surface. Each gas is the one written molecule, though some would condense or form dimers, as those of Al and Ga do strongly. hfac is hexafluoroacetylacetonate.", "surface": "bare CoO(100). The reacting atom is one of the top Co atoms, chosen for its low coordination. It starts with 5 O as neighbours. Only paths that hand the ligand to that atom were searched.", "series": [{"series": "On oxides, Hhfac hands one hfac to a metal atom, while the rest of it bonds to an O atom", "what_changes": "the surface", "here": "bare CoO(100)"}, {"series": "On the (100) face of a rock-salt oxide, Hhfac hands one hfac to a metal atom, while the rest of it bonds to an O atom", "what_changes": "the compound", "here": "CoO"}, {"series": "On bare CoO(100), HL hands one L to one Co atom, while the rest of it bonds to an O atom", "what_changes": "the ligand L", "here": "hfac"}], "method": {"slab": "The slab was cut from the crystal, at r²SCAN+rVV10's lattice, as a stoichiometric and nonpolar one whose ending the learned potential PET-MAD chose. Both its sides were relaxed in r²SCAN+rVV10 before its lowest atoms were held. Its ions start in high spin, in an antiferromagnetic order. The searches for lower electronic states keep that order, and no Hubbard U is used. For this record DFT relaxed all but the 32 held atoms of the slab's 128 (Co₆₄O₆₄), in a periodic cell of 11.94 by 12.27 Å at 76° (1.42 nm²) that is 25 Å high.", "dft": "Plane-wave PAW DFT, with a cutoff of 570 eV (around which the plane waves fade out), the Γ point alone, Gaussian smearing of 0.02 eV and a dipole correction. Each gas is one molecule in a box, at the same cutoff. Structures were converged on r²SCAN+rVV10's own forces, to 0.03 eV/Å unless a doubt says otherwise, by our optimiser, in which a learned potential only chooses the next point. Each energy is then a single point with a search for lower electronic states, magnetic ones included. The values in HSE06-D3(BJ), rev-vdW-DF2 and RPBE are such single points on r²SCAN+rVV10's structures, and not those methods' own minima or saddles. RPBE has no dispersion term, so can put a state that dispersion binds, as it does a large adsorbed molecule, far too high.", "search": "Paths were searched with the potential PET-MAD (PET-MAD-S 1.6, learned from r²SCAN without spin), with D3(BJ) added. From 16 choices of reacting atoms it relaxed 224 poses with the bonds half made, tried to climb from 32 of them to saddles, and drove the bonds from 20 other starts, and found 47 paths, repeats included. The choices were of these sorts: H goes to a bridging O of the same Co atom; H goes to a bridging O that isn't bonded to that Co atom. One of the lowest paths was then tried in DFT. A lower path, or another reaction altogether, may exist. Any barrier between the gas and the path's start wasn't searched for in DFT. That potential was shown Mg in place of Co, and Zn for the reacting atom.", "warnings": "The optimiser's points go through the program's interface for dynamics, which can warn of a trajectory's energy whenever the search jumps to an unrelated structure. A real change of electronic state at a given structure shows against its single point, and is then listed as a doubt."}, "known_errors": ["This sort of step hasn't been checked against measurements on surfaces.", "A search with twice the effort and another seed led DFT to a highest saddle or a product over 0.1 eV lower in 8 of 28 repeated cases (by up to 1.19 eV), and to another sort of outcome in 3. On bare oxides alone, it found a lower one in 4 of 7. A finer k-mesh changed 14 cases' energies by 0.003 eV on average (0.4% of their mean size), and by at most 0.01.", "Molecules and crystals passed our check of the changes between like cases, against measured or tabulated enthalpies, which include the vibrations that these energies lack. r²SCAN+rVV10's mean errors, with their shares of the enthalpies' mean size, were 0.17 eV (5%) for 19 sublimations of halides, 0.10 eV (9%) for 13 gaseous dimers and adducts, 0.31 eV (33%) for 9 gas reactions that each exchange two to four F for Cl (half of it from InF₃ alone) and 0.33 eV (35%) for 4 reactions that form gaseous acetylacetonates. In the first two groups its values mostly lie above the enthalpies. On r²SCAN+rVV10's structures the four shares were 4, 8, 50 and 52% in HSE06-D3(BJ); 11, 10, 39 and 46% in rev-vdW-DF2; 43, 42, 41 and 53% in RPBE; 4, 5, 35 and 24% in ωB97M-V.", "Energies are electronic ones, extrapolated to no smearing, with no zero-point, thermal or entropy terms and no spin–orbit coupling. They hold for this slab and coverage, and the slab's size wasn't varied for this case."], "doubts": ["Some of these results are doubtful; see the notes after them."], "reacting_bonds": {"site_and_mechanism": "H goes to a bridging O of the same Co atom", "bonds_to_form": ["O130–Co55", "H129–O108"], "bonds_to_break": ["H129–O142"], "bonds_free_to_break_or_stay": ["O108–Co55"]}, "outcome": "No barrier was found along this path. DFT followed it downhill to the reacted state. It starts 0.41 eV below the reactants apart, with the gas's nearest atom 3.2 Å from one of the surface's.", "values": [{"quantity": "barrier from the path's start to its end", "definition": "No saddle was found, in r²SCAN+rVV10. The other methods didn't test that.", "eV": {"r²SCAN+rVV10": 0.0}}, {"quantity": "reaction energy", "definition": "The energy of the path's end less that of the reactants apart. It's negative where the step releases energy. The product is the minimum in which this path ends, and may not be the lowest.", "eV": {"r²SCAN+rVV10": -2.07, "HSE06-D3(BJ)": -1.64, "rev-vdW-DF2": -1.52, "RPBE": 0.39}, "agreement": "The slab's 3 methods with dispersion agree on the sign, and span 0.55 eV, or 27% of r²SCAN+rVV10's value. RPBE, without dispersion, has the opposite sign to r²SCAN+rVV10."}], "notes": ["HSE06-D3(BJ)'s values are less sure, since the program warned of the surface before the step and the path's end (dispersion reference change).", "D3's coefficients for Co switch near these structures, by a step of about 0.08 eV for each such atom, so HSE06-D3(BJ)'s values, and any that build on them, are less sure."], "states": {"about": "All of these are r²SCAN+rVV10's, unless a key names another method. An atom's number is its place in the cell, and a bonded neighbour is any atom within about 1.3 times the sum of the covalent radii, which at a saddle can be a mere contact. Energies count from the surface before the step, with any arriving gas far away. Stiff vibrations are the harmonic ones above 1300 cm⁻¹, of the atoms around the reacting bonds alone. Atoms' moments are Hirshfeld's. A slab's gap and edges are those of the whole thin slab at its k-points, surface states and underside included, so they aren't the material's own. Where a molecule has no bound empty level, its LUMO is a state of its box. The dipole is the whole cell's, and is positive where its positive end is on top.", "in_order": [{"state": "the surface before the step", "is": "a minimum", "lengths_Å": {"O108–Co55": 2.12}, "bonded_neighbours_Å": {"Co55": "O103 2.09, O106 2.09, O81 2.10, O108 2.12, O105 2.12", "O108": "Co61 2.09, Co62 2.09, Co47 2.10, Co55 2.12, Co60 2.13"}, "bader_charges_e": {"Co55": 1.3, "O108": -1.31}, "moments_muB": {"cell": 0.0, "Co55": 2.58}, "gap_eV": {"r²SCAN+rVV10": 1.05, "HSE06-D3(BJ)": 3.11}, "band_edges_from_the_vacuum_eV": {"r²SCAN+rVV10": {"highest_filled": -4.02, "lowest_empty": -2.96}, "HSE06-D3(BJ)": {"highest_filled": -5.07, "lowest_empty": -1.96}}, "dipole_e_Å": -0.01}, {"state": "the arriving gas", "is": "a molecule of C₅H₂O₂F₆", "lengths_Å": {"H129–O142": 1.01}, "stiff_vibrations_per_cm": [1388, 1543, 1665, 2895], "bonded_neighbours_Å": {"H129": "O142 1.01", "O130": "C131 1.23", "O142": "H129 1.01, C137 1.31"}, "bader_charges_e": {"H129": 0.65, "O130": -1.15, "O142": -1.16}, "homo_lumo_gap_eV": {"r²SCAN+rVV10": 3.76, "HSE06-D3(BJ)": 4.67}}, {"state": "the path's start", "is": "no minimum, but the point from which DFT's free relaxation began, as the potential's search placed it", "energy_eV": -0.41, "lengths_Å": {"O130–Co55": 3.16, "H129–O108": 3.24, "H129–O142": 1.01, "O108–Co55": 2.13}}, {"state": "the path's end", "is": "a minimum", "energy_eV": -2.07, "lengths_Å": {"O130–Co55": 2.2, "H129–O108": 0.98, "H129–O142": 1.99, "O108–Co55": 2.22}, "stiff_vibrations_per_cm": [1529, 1599, 3473], "bonded_neighbours_Å": {"Co55": "O103 2.05, O105 2.13, O106 2.14, O81 2.16, O130 2.20, O108 2.22", "O108": "H129 0.98, Co61 2.18, Co55 2.22", "H129": "O108 0.98", "O130": "C131 1.25, Co55 2.20", "O142": "C137 1.25, Co61 2.21"}, "bader_charges_e": {"Co55": 1.36, "O108": -1.32, "H129": 0.62, "O130": -1.21, "O142": -1.21, "sum over the atoms from the gas": -0.31}, "moments_muB": {"cell": 0.0, "Co55": 2.57}, "gap_eV": {"r²SCAN+rVV10": 0.83, "HSE06-D3(BJ)": 2.34}, "dipole_e_Å": -0.33, "other_bonds_since_the_reactants": "Co61–O142 formed"}]}, "structures": {"about": "Positions in Å of the reacting groups and the atoms that hold them, with the vacuum along +z. The minima and saddles are r²SCAN+rVV10's. The slab is periodic in its plane, so two bonded atoms may be printed a cell apart.", "the path's start": "Co47 4.47 4.50 10.24; Co55 2.97 6.06 12.35; Co60 5.97 6.05 12.31; Co61 5.97 3.08 12.32; Co62 2.98 3.08 12.31; O81 2.98 5.98 10.23; O103 1.48 7.52 12.33; O105 1.49 4.54 12.36; O106 4.48 7.52 12.34; O108 4.47 4.54 12.36; H129 4.19 5.18 15.53; O130 2.93 6.22 15.50; C131 2.22 5.72 16.38; C132 0.85 6.36 16.68; F133 0.73 6.63 17.99; F134 0.66 7.48 16.00; F135 -0.13 5.49 16.36; C136 2.57 4.57 17.14; C137 3.77 3.98 16.88; C138 4.29 2.79 17.67; F139 3.37 2.34 18.52; F140 4.62 1.79 16.85; F141 5.38 3.14 18.37; O142 4.62 4.38 15.96; H143 1.92 4.19 17.91", "the path's end": "Co47 4.46 4.50 10.20; Co55 2.92 6.08 12.41; Co60 6.10 6.11 12.25; Co61 6.03 2.97 12.42; Co62 2.89 2.94 12.42; O81 3.00 5.98 10.26; O103 1.49 7.54 12.30; O105 1.49 4.51 12.29; O106 4.52 7.49 12.33; O108 4.48 4.51 12.43; H129 4.54 4.63 13.40; O130 3.16 5.41 14.49; C131 2.53 4.38 14.81; C132 1.06 4.57 15.25; F133 0.98 4.59 16.58; F134 0.55 5.73 14.80; F135 0.24 3.58 14.82; C136 2.98 3.04 14.88; C137 4.32 2.58 14.81; C138 4.50 1.10 15.23; F139 3.48 0.30 14.81; F140 5.65 0.57 14.76; F141 4.53 1.00 16.56; O142 5.36 3.20 14.51; H143 2.25 2.31 15.20"}, "notes_on_the_results": {"doubts": ["In the path's start the gap has closed, or nearly, so electrons have probably moved in a way that this functional and cell describe poorly.", "The single point of the path's end has a force of 0.25 eV/Å, where the run that made its structure had 0.01."]}, "run_times": ["search for a molecule's low forms with the learned potential OrbMol-v2 (15 atoms): 82 s on 8 vCPUs (AMD EPYC).", "search for the step's paths with the learned potential PET-MAD and D3(BJ) (143 atoms): 2,845 s on 16 vCPUs (AMD EPYC).", "r²SCAN+rVV10 relaxation, with the learned potential PET-MAD choosing the steps, 10 runs (128 to 143 atoms): 1,036 to 7,092 s each on 16 vCPUs (AMD EPYC, Intel Xeon).", "r²SCAN+rVV10 single point, with a search for lower electronic states, 12 runs (128 to 143 atoms): 737 to 6,094 s each on 16 vCPUs (AMD EPYC, AMD EPYC 9755, Intel Xeon).", "r²SCAN+rVV10 relaxation of a molecule in the DFT code, with the learned potential PET-MAD choosing the steps (15 atoms): 44 s on 8 vCPUs (AMD EPYC).", "r²SCAN+rVV10 single point of a molecule in the DFT code, with a search for lower electronic states (15 atoms): 38 s on 8 vCPUs (AMD EPYC).", "r²SCAN+rVV10 search for saddles and their ends in the DFT code, with the learned potential PET-MAD choosing the steps (143 atoms): 5,054 s on 16 vCPUs (Intel Xeon).", "rev-vdW-DF2 single point of a molecule in the DFT code, with a search for lower electronic states (15 atoms): 22 s on 8 vCPUs (AMD EPYC).", "RPBE single point of a molecule in the DFT code, with a search for lower electronic states (15 atoms): 12 s on 8 vCPUs (AMD EPYC).", "HSE06-D3(BJ) single point of a molecule in the DFT code, with a search for lower electronic states, 2 runs (15 atoms): 17 to 19 s each on one H200.", "rev-vdW-DF2 single point, with a search for lower electronic states, 3 runs (128 to 143 atoms): 273 to 551 s each on 16 vCPUs (AMD EPYC, AMD EPYC 9755).", "RPBE single point, with a search for lower electronic states, 3 runs (128 to 143 atoms): 419 to 991 s each on 16 vCPUs (AMD EPYC, Intel Xeon 6975P-C).", "HSE06-D3(BJ) single point, with a search for lower electronic states, 2 runs (128 to 143 atoms): 78 to 115 s each on one H200.", "r²SCAN+rVV10 force constants by finite differences in the DFT code, 2 runs (128 to 143 atoms): 2,345 to 5,402 s each on 16 vCPUs (AMD EPYC).", "r²SCAN+rVV10 force constants by finite differences in the DFT code (15 atoms): 146 s on 8 vCPUs (AMD EPYC).", "search for low forms with the learned potential PET-MAD and D3(BJ), 4 runs (129 to 143 atoms): 1,459 to 3,579 s each on 16 vCPUs (AMD EPYC).", "search for low forms with the learned potential PET-MAD and D3(BJ) (128 atoms): 2,340 s on 32 vCPUs (AMD EPYC).", "anneals by molecular dynamics, and relaxations with a learned potential, and not DFT (143 atoms): 140 s on one shared H100.", "HSE06-D3(BJ) single point, with a search for lower electronic states (143 atoms): 186 s on one H100.", "r²SCAN+rVV10 relaxation of a molecule in the DFT code, with the learned potential OrbMol-v2 choosing the steps (15 atoms): 27 s on 16 vCPUs (AMD EPYC).", "r²SCAN+rVV10 single point of a molecule in the DFT code, with a search for lower electronic states (15 atoms): 29 s on 16 vCPUs (AMD EPYC).", "rev-vdW-DF2 single point of a molecule in the DFT code, with a search for lower electronic states (15 atoms): 20 s on 16 vCPUs (AMD EPYC).", "RPBE single point of a molecule in the DFT code, with a search for lower electronic states (15 atoms): 13 s on 16 vCPUs (AMD EPYC).", "ωB97M-V single point of a molecule in the DFT code, with a search for lower electronic states (15 atoms): 22 s on one H200."]}